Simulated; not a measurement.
{"formula": "AgCuF4", "space_group": "I4/mcm", "property": "band gap under pressure", "method": {"name": "r²SCAN, from cells of slightly less and more volume with the shape and atoms relaxed, at 0 K", "program": "dft", "known_error": "In our tests of r²SCAN on nine mostly stiff crystals without moments, the gap's dE/d ln V was on average 1.0 eV from the measured one and its dE/dP 7 meV per GPa, though a soft crystal's error per GPa can be many times that."}, "caution": "The crystal's structure or ground state is in some doubt; see the notes after the results.", "structure": {"cell": {"a": 5.409, "c": 10.406}, "sites": [["Ag", "4a", 0, 0, 0.25], ["Cu", "4d", 0, 0.5, 0], ["F", "16l", 0.1672, 0.6672, 0.1203]], "relaxed_in": "r²SCAN", "starting_structure": "a calculated one from the Open Quantum Materials Database"}, "values": {"gap_slope_with_pressure_meV_per_GPa": -28.9, "gap_slope_with_log_volume_eV": 1.85, "least_direct_gap_slope_with_log_volume_eV": 1.94, "hydrostatic_bulk_modulus_GPa": 64.2}, "ground_state": {"method": "r²SCAN", "program": "dft", "energy_above_hull_meV_per_atom": 48, "band_gap_eV": 0.24, "magnetic_order": "none"}, "notes_on_the_results": {"notes": ["With 1% less and more volume (steps of 0.01 in ln V), and the shape and atoms relaxed, the pressure changes by +0.66 and −0.62 GPa, which is a bulk modulus of 64.2 GPa. Each 1% of volume changes a by 0.44% and c by 0.11%.", "The r²SCAN gap changes by −18 meV when squeezed and by +19 meV when stretched, so dE/d ln V is 1.85 eV and dE/dP is −28.9 meV per GPa.", "The least direct gap changes by −19 meV when squeezed and by +20 meV when stretched, so its dE/d ln V is 1.94 eV and its dE/dP is −30.3 meV per GPa.", "The remaining notes are on the crystal's structure and ground state.", "In r²SCAN, a gap as narrow as this crystal's is often half the real one, or less."]}, "run_times": {"this_property": ["r²SCAN relaxation in a fixed cell, 5 runs (12 atoms, 245 k-points): from 5 s (1 step) to 10 s (4 steps) on 16 vCPUs (AMD EPYC), summing to 38 s.", "r²SCAN single point with band energies, 3 runs (12 atoms, 147 k-points, bands at 91 k-points): 12 to 14 s each on 4 vCPUs (AMD EPYC), summing to 39 s.", "Together these used 13 vCPU-minutes."]}}